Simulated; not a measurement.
{"formula": "C12H20Ca2CuN6O22", "space_group": "P-1", "property": "magnetic ground state among collinear orders", "method": {"name": "r²SCAN+rVV10", "program": "dft", "known_error": "On insulators without a U in our tests, it told rightly whether a magnet has a net moment or is an antiferromagnet in 124 of 135, missed measured ordered moments by 0.4 μB on average, and gave an order to 9 of 22 that really have none. Its competing phases and elements may have used any of our builds. Put on one zero, their energies agreed within 0.13 meV per atom in nine of ten, but about one magnetic run in fifty ended in another state."}, "notes": ["The moments are spins alone, and a site's is that within a sphere whose radius is about 0.4 of its atom's shortest bond.", "A label such as O2 counts that element's sites, in the structure's order.", "r²SCAN binds monovalent Cu in oxides too weakly against divalent Cu and the metal, by about 0.1 eV for each Cu atom in our test against measurement. So it makes Cu₂O unstable against CuO and Cu, though the real one is stable.", "Without a U, the gap in r²SCAN+rVV10 of a compound with moments on an open d shell can be several times too narrow."], "caution": "Some of these results are doubtful; see the notes after them.", "structure": {"cell": {"a": 7.348, "b": 8.453, "c": 9.927, "alpha": 94.49, "beta": 104.45, "gamma": 96.96}, "sites": [["Ca", "2i", 0.2999, 0.3245, 0.4998], ["Cu", "1a", 0, 0, 0], ["C", "2i", 0.1082, 0.8538, 0.2403], ["C", "2i", 0.1646, 0.7558, 0.1298], ["C", "2i", 0.206, 0.744, 0.9076], ["C", "2i", 0.2328, 0.611, 0.1481], ["C", "2i", 0.2496, 0.5275, 0.2789], ["C", "2i", 0.2771, 0.5992, 0.9278], ["O", "2i", 0.0005, 0.165, 0.4252], ["O", "2i", 0.0227, 0.972, 0.1978], ["O", "2i", 0.1123, 0.4278, 0.2841], ["O", "2i", 0.1489, 0.819, 0.3611], ["O", "2i", 0.2106, 0.5533, 0.6006], ["O", "2i", 0.3015, 0.1982, 0.0686], ["O", "2i", 0.2946, 0.2618, 0.7458], ["O", "2i", 0.3955, 0.0874, 0.6222], ["O", "2i", 0.4068, 0.5513, 0.369], ["O", "2i", 0.4263, 0.0673, 0.8439], ["O", "2i", 0.4655, 0.2006, 0.3489], ["N", "2i", 0.1461, 0.8178, 0.0074], ["N", "2i", 0.2848, 0.5313, 0.0447], ["N", "2i", 0.3717, 0.1386, 0.7395], ["H", "2i", -0.0098, 0.0767, 0.353], ["H", "2i", 0.0688, 0.8663, 0.5064], ["H", "2i", 0.0958, 0.5799, 0.6223], ["H", "2i", 0.1935, 0.797, 0.8107], ["H", "2i", 0.2948, 0.653, 0.6052], ["H", "2i", 0.2958, 0.3113, 0.0529], ["H", "2i", 0.3215, 0.5356, 0.8453], ["H", "2i", 0.3559, 0.1548, -0.0043], ["H", "2i", 0.4134, 0.1937, 0.2466], ["H", "2i", 0.5088, 0.0969, 0.3656]], "relaxed_in": "r²SCAN+rVV10", "starting_structure": "a measured one from the Crystallography Open Database"}, "values": {"magnetic_order": "ferromagnetic", "kind_of_order_is_decided_in_this_method": false, "net_moment_μB_per_formula_unit": 1.0, "magnetisation_T": 0.02, "site_moments_μB": {"Cu": 0.68, "O2": 0.06, "N1": 0.05}}, "ground_state": {"method": "r²SCAN+rVV10", "program": "dft", "energy_above_hull_meV_per_atom": 253}, "notes_on_the_results": {"notes": ["Its volume ends 7% smaller than in the measured structure from which it began. The calculation leaves out thermal and zero-point expansion.", "The magnetic order is undecided, since the lowest states are too close to rank with confidence. One of them has opposed spins and no net moment, and the values are for another. The spins lie 7.3 Å or more apart and hardly couple, so they would be paramagnetic at all but the lowest temperatures.", "This is the lowest state found from nine collinear starts. With the full k-points, and relaxed only where that promised a gain, the best other state, in which the share of Cu–Cu pairs that are opposed is all at 7.35 Å, none at 8.45 Å and all at 9.93 Å, lies within 0.1 meV per Cu of it."]}}